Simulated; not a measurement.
{"film": "hydrogenated amorphous silicon carbonitride (SiCN:H) with 21% H", "guest": "Ag", "charge": "+1", "method": "Plane-wave PAW DFT in our DFT code, at Γ, in fixed periodic cells with one added atom of the guest. Many starts were proposed by a learned potential, and r²SCAN found every structure here, with a cutoff of 330 eV, coarse grids and a held total spin. Energies are single points at those structures, with a free spin and the program's search for lower electronic states, in r²SCAN, r²SCAN+rVV10 and PBEsol at 570 eV, and in HSE06 and DD-PBE0 at 510 eV. (The cutoffs are smooth, and the program's warnings quote their upper ends, 10% higher.) Another method may prefer another site, spin or path than r²SCAN's. DD-PBE0 is PBE0 with 1/ε∞ of exact exchange, here 0.23. A full shell with a wide gap was tested for a magnetic state only in r²SCAN. There is no spin–orbit coupling, and no thermal or zero-point term. A cell's highest filled and lowest empty Kohn–Sham levels are given where they lie at the guest, shifted for its images, which can put them outside the gap.", "cells": "The film is modelled by 5 periodic cells, with no surface, which were chosen from 12 for a low energy and a wide gap. Each was built from chosen groups, with no dangling bond, by Wooten, Winer and Weaire's bond switching on our own rough springs, at a chosen 2.35 g/cm³, so its chemistry is assumed, and a deposited film has more defects. The learned potential PET-MAD-S 1.6 then relaxed each, with or without a brief anneal, and kept whichever of 60 or more local disturbances lowered it, and r²SCAN+rVV10 relaxed it to zero stress. This record uses 2 of them. Once relaxed, the first has one twofold N.", "check_against_measurements": "This film and charge haven't been checked. In the method's main check, which it missed, singly charged ions' barriers in SiO₂ and As₂Se₃ were about a quarter too low. Six looser comparisons were from 56% too low to 31% too high, and four disputed or doubtful measurements were missed by factors of 2 to 9.", "known_errors": "Cells' barriers scatter by a median 21% of their mean. A missed chain leaves a barrier too high, and a missed site too low. Searched twice as hard from another seed, 11 barriers under 2.8 eV moved by a mean of 7% (37% at worst). Higher ones are usually too high: 11 moved by a mean of 12% (39% at worst), mostly downwards. The RPA, at r²SCAN's structures, differed from 113 full shells' barriers by a mean of 4%, and VASP's r²SCAN from 14 barriers by 1%. In cells four times as large, 9 barriers at charge +1 moved by a mean of 1.4%, and 3 other saddles weren't found again. Real films have rarer and deeper traps, and other defects, than a few small cells do.", "film_alone": {"atoms_in_a_cell": {"Si": 46, "N": 32, "C": 26, "H": 28}, "density_g_per_cm3": 2.51, "r²SCAN_permittivity_at_Γ_as_a_median_of_three_cells": {"static": 7.48, "optical": 4.29}, "gap_at_Γ_eV": {"r²SCAN": 3.16, "r²SCAN+rVV10": 3.14, "PBEsol": 2.68, "HSE06": 3.91, "DD-PBE0": 4.5}, "flaws_summed_over_these_cells": {"N with 2 bonds": 1, "C with 5 bonds": 1, "Si with 5 bonds": 1, "N with 4 bonds": 1}}, "definitions": "A cell's barrier is the highest top on the lowest chain of hops found that takes the guest from its lowest site to a site at least 10 Å away, and counts from the lowest site. The search, in r²SCAN, pulled the guest from the low sites in many directions, ran elastic bands between some of them, converged the saddles that mattered, and relaxed to both sides of each. The other methods were run only at the first site and r²SCAN's one or two highest tops, so they can miss their own highest. It's that atom's own barrier, with no field and no other defect. The charge is the whole cell's, and the barrier has no correction for its images. The film's strain energy is that of its atoms as they stand, with the guest taken away, over the untouched film. Its lasting change compares the last site with the first, each emptied and relaxed. Two of the film's atoms count as bonded up to 0.33 Å over their covalent radii's sum, unless both are Si, Ge, B or P and they share two or more N, O or C neighbours. A bond is listed as broken or made only if their distance also changes by over 0.5 Å, and a metal's contacts with metals, Si or Ge aren't listed.", "this_charge's_mean_energy_over_the_stablest_at_mid-gap_eV": {"r²SCAN": 0.96, "HSE06": 0.48}, "mean_barrier_eV": {"r²SCAN": 1.73, "r²SCAN+rVV10": 1.73, "PBEsol": 1.54, "HSE06": 1.75, "DD-PBE0": 1.75}, "methods_spread_percent_of_r²SCAN's": 12, "methods_agree_on_the_cells'_order": false, "rates": {"about": "log₁₀ of the rate a second of such a move, from each method's mean barrier, with an assumed prefactor of 10¹³ a second, no field, and the film and the charge unchanged. An error of 0.2 eV is 1.5 powers of ten at 400 °C.", "100 °C": {"r²SCAN": -10.4, "r²SCAN+rVV10": -10.4, "PBEsol": -7.8, "HSE06": -10.6, "DD-PBE0": -10.6, "r²SCAN's_slowest_and_fastest_cells": [-11.4, -9.4]}, "400 °C": {"r²SCAN": 0.0, "r²SCAN+rVV10": 0.0, "PBEsol": 1.5, "HSE06": -0.1, "DD-PBE0": -0.1, "r²SCAN's_slowest_and_fastest_cells": [-0.5, 0.6]}}, "by_cell": {"cell 1": {"search": "143 pulls and 1 bands met 26 sites and 10 converged saddles, in 4,652 force calls, of which the last 3,806 gained little or nothing.", "barrier_eV": {"r²SCAN": 1.66, "r²SCAN+rVV10": 1.68, "PBEsol": 1.61, "HSE06": 1.63, "DD-PBE0": 1.63, "RPA on r²SCAN's orbitals, at Γ only, with a screening cutoff of 400 eV": 1.79}, "r²SCAN": {"lowest_site": {"film's_bonds_changed": {"broken": {"Si–N": 2, "Si–H": 1, "Si–C": 1}, "made": {"Si–C": 1, "Si–N": 2, "N–H": 1}}, "neighbours_Å": "N 2.07, N 2.19", "cell's_moment_μB": 0, "film's_strain_energy_eV": -1.68, "atoms_within_3.6_Å_of_the_guest_xyz": "N -0.65 -1.92 0.40; N 0.32 2.10 -0.51; H -0.18 -0.27 2.39; H -1.29 -1.32 -1.58; H -0.64 2.24 -0.84; H 2.88 -0.27 -0.54; C 0.16 0.50 -2.92; Si 1.32 1.79 -2.07; H -2.88 -0.67 0.92; Si 0.37 2.88 1.11; N -0.98 -0.54 2.94; N 1.23 1.87 2.21; Si -2.30 -2.02 0.83; H 2.09 1.42 1.93; N -1.04 -2.03 -2.26; Si 0.40 -3.27 0.53; Si -1.71 1.13 -2.86; Si 0.45 -1.38 -3.27"}, "highest_top": {"distance_from_the_lowest_site_Å": 8.5, "film's_bonds_changed_since_then": "none", "neighbours_Å": "H 1.82, H 1.86, N 2.24", "cell's_moment_μB": 0, "film's_strain_energy_eV": -1.52, "atoms_within_3.6_Å_of_the_guest_xyz": "H 1.09 -0.17 1.45; H 0.45 -0.21 -1.79; N -1.88 0.32 1.17; H 2.39 -0.64 -0.19; H -0.24 -1.84 -1.71; C 0.10 0.51 -2.55; H -2.25 -0.63 1.13; H 0.03 1.53 -2.11; Si 1.03 0.95 2.46; H -0.18 -2.49 1.47; Si -2.70 1.37 0.00; N -2.64 0.58 -1.57; C 0.61 -2.51 -1.86; N 0.83 2.56 1.84; C 2.86 -1.62 -0.38; Si -1.91 0.78 2.87; C 0.47 -3.32 1.20; Si -1.70 0.32 -3.11; C -1.92 3.02 -0.17"}, "hops": [{"top_eV": 0.86, "neighbours_at_the_top_Å": "H 2.01, N 2.34, N 2.65, N 2.71, Si 2.92", "next_site_eV": 0.52, "neighbours_there_Å": "H 1.95, N 2.30, N 2.43", "guest_moves_Å": 3.0, "film's_largest_move_Å": 1.2}, {"top_eV": 1.48, "neighbours_at_the_top_Å": "H 1.86, H 2.31, H 2.32", "next_site_eV": 0.66, "neighbours_there_Å": "H 1.97, N 2.40, N 2.43", "guest_moves_Å": 4.3, "film's_largest_move_Å": 0.9}, {"top_eV": 1.66, "neighbours_at_the_top_Å": "H 1.82, H 1.86, N 2.24", "next_site_eV": 0.0, "neighbours_there_Å": "N 2.07, N 2.19", "guest_moves_Å": 7.1, "film's_largest_move_Å": 1.0, "lesser_sites_passed": 1}], "film's_bonds_changed_at_the_end": "none", "lasting_change_in_the_film_eV": 0.0}}, "cell 2": {"search": "163 pulls and 6 bands met 49 sites and 8 converged saddles, in 5,607 force calls, of which the last 4,005 gained little or nothing.", "barrier_eV": {"r²SCAN": 1.81, "r²SCAN+rVV10": 1.77, "PBEsol": 1.48, "HSE06": 1.87, "DD-PBE0": 1.86}, "r²SCAN": {"lowest_site": {"film's_bonds_changed": "none", "neighbours_Å": "H 1.85, N 2.29, N 2.39", "guest's_Bader_charge_e": 0.53, "cell's_moment_μB": 0, "film's_strain_energy_eV": 0.47, "atoms_within_3.6_Å_of_the_guest_xyz": "H 0.86 1.04 1.27; N -0.84 -0.84 -1.96; N -2.10 0.65 0.94; H -0.13 -1.38 -2.47; Si -0.92 0.77 -2.79; Si -2.83 -0.97 0.96; N -1.96 1.77 -1.72; Si 0.96 2.59 1.55; H -0.32 -0.30 3.21; Si -3.08 1.08 -0.50; H 1.94 -1.11 -2.50; N -1.98 -2.45 1.33; H 2.04 2.77 -0.67; N 0.68 1.41 -3.16; H 1.65 -3.18 -0.03"}, "highest_top": {"distance_from_the_lowest_site_Å": 10.6, "film's_bonds_changed_since_then": "none", "neighbours_Å": "H 1.98, H 2.05, N 2.18, H 2.26, N 2.54, Si 2.62, Si 2.90", "guest's_Bader_charge_e": 0.49, "cell's_moment_μB": 0, "film's_strain_energy_eV": 0.81, "atoms_within_3.6_Å_of_the_guest_xyz": "H 0.88 0.22 1.76; H -0.93 0.88 1.61; N 0.07 0.52 -2.12; C -1.48 -0.08 1.68; H -0.80 -0.92 1.91; N 1.57 1.95 -0.42; Si -2.56 -0.54 0.16; C 1.99 0.19 1.79; Si -0.97 -0.88 -2.38; Si 1.77 0.93 -1.87; Si 2.62 -1.11 0.53; C -0.18 -2.34 -1.70; N -2.43 -0.50 -1.63; C 2.75 -0.61 -1.43; Si 2.10 2.00 1.25; N 1.86 -2.70 0.75; Si -0.82 1.94 -2.65; Si 0.78 -3.33 -0.46; H -1.57 3.07 -0.80"}, "hops": [{"top_eV": 0.82, "neighbours_at_the_top_Å": "H 1.89, H 2.27", "next_site_eV": 0.5, "neighbours_there_Å": "H 2.03, N 2.22, H 2.30, Si 3.08", "guest_moves_Å": 3.7, "film's_largest_move_Å": 1.5, "lesser_sites_passed": 1}, {"top_eV": 0.66, "top_is": "a site with next to no barrier beside it", "neighbours_at_the_top_Å": "H 2.04, N 2.22, H 2.30, Si 3.09", "next_site_eV": 0.51, "neighbours_there_Å": "H 2.15, N 2.15, H 2.27, C 2.45, Si 2.77", "guest_moves_Å": 0.8, "film's_largest_move_Å": 0.3, "lesser_sites_passed": 2}, {"top_eV": 0.98, "neighbours_at_the_top_Å": "H 1.88, N 2.28, N 2.37, Si 2.38, N 2.69", "next_site_eV": 0.12, "neighbours_there_Å": "H 1.78, C 2.24, Si 2.49, Si 2.56", "guest_moves_Å": 4.1, "film's_largest_move_Å": 0.7, "lesser_sites_passed": 1}, {"top_eV": 1.5, "neighbours_at_the_top_Å": "H 1.79, N 2.11, N 2.25, Si 2.54", "next_site_eV": 0.86, "neighbours_there_Å": "H 2.05, H 2.11, N 2.46, N 2.50, N 2.61, Si 2.71, N 2.76", "guest_moves_Å": 4.3, "film's_largest_move_Å": 0.6, "lesser_sites_passed": 1}, {"top_eV": 1.79, "neighbours_at_the_top_Å": "H 1.86, C 2.43, N 2.46, Si 2.48, Si 2.58, C 2.69, C 2.76, Si 2.96", "next_site_eV": 1.63, "neighbours_there_Å": "H 2.06, H 2.08, C 2.35, N 2.42, Si 2.62, Si 2.64, Si 2.70", "guest_moves_Å": 2.9, "film's_largest_move_Å": 0.5}, {"top_eV": 1.81, "neighbours_at_the_top_Å": "H 1.98, H 2.05, N 2.18, H 2.26, N 2.54, Si 2.62, Si 2.90", "next_site_eV": 1.15, "neighbours_there_Å": "H 1.89, H 2.08, H 2.12, N 2.43, N 2.63, N 2.69, Si 2.83", "guest_moves_Å": 2.6, "film's_largest_move_Å": 0.6}], "film's_bonds_changed_at_the_end": "none", "lasting_change_in_the_film_eV": -0.18}}}, "doubts": ["Some of these results are doubtful; see the notes after them."], "notes_on_the_results": {"doubts": ["At the lowest site in cell 1, the guest binds to or undoes a flaw of the cell's own (N with 2 bonds), which may hold some of the charge, and may be rarer in a real film."]}, "run_times": ["further relaxations at one charge, in r²SCAN at the searches' cutoff, in our DFT code, 2 runs (133 atoms): 46 to 62 s each on one H100.", "a stretch of the search for hops, in r²SCAN at the searches' cutoff, in our DFT code, 2 runs (133 atoms): 507 to 611 s each on one H100.", "single points in r²SCAN, with the search for lower states, in our DFT code, 7 runs (132 to 133 atoms): 52 to 631 s each on 8 vCPUs (AMD EPYC 9755).", "single points in r²SCAN, then r²SCAN+rVV10, then PBEsol, with the search for lower states, in our DFT code, 6 runs (133 atoms): 101 to 142 s each on 8 vCPUs (AMD EPYC 9755).", "single points in HSE06, then DD-PBE0, with the search for lower states, in our DFT code, 6 runs (133 atoms): 15 to 19 s each on one H100.", "relaxations of the film with the guest taken out, in r²SCAN at the searches' cutoff, in our DFT code, 2 runs (132 atoms): 141 to 188 s each on 4 vCPUs (AMD EPYC 9755).", "single point with r²SCAN, then the RPA, in our DFT code, 3 runs (133 atoms): 37 to 48 s each on one H100."]}